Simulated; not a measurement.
{"formula": "ErAu2", "space_group": "I4/mmm", "property": "relaxed structure and ground state", "method": {"name": "optB86b-vdW", "program": "VASP 6.6.1", "in_general": "The crystal is relaxed with density functional theory in VASP, a plane-wave PAW code, using optB86b-vdW, a nonlocal van der Waals functional, with spin. DFT starts from a learned potential's guess (PET-MAD or PET-OMat) where that lies near the starting structure, and from the starting structure too where the guess goes far. A few collinear magnetic orders are tried wherever a moment survives, and the relaxation keeps the starting symmetry unless such an order lowers it. All this is at 0 K, for perfectly ordered crystals, without zero-point energy, spin–orbit coupling or a Hubbard U. VASP gives the energies, forces and stresses, and our own optimiser moves the atoms and the cell, with the stress corrected for the finite cutoff.", "caveats": ["Holding 4f in the core can leave false steps in formation energy against La and Lu, which keep it in the valence. We haven't measured them in optB86b-vdW. A frozen 4f shell overstates the lanthanides' contraction. In our r²SCAN tests against measured cells, insulators' volumes were typically 2% too large with Pr or Nd and 1 to 2% too small with Dy to Tm, against 0.5% too large with Y, La or Lu.", "Our PAW files hold the 4f electrons of Er in the core, as those of a trivalent ion, so its 4f moments and levels are left out unless a method treats that shell by name."]}, "notes": ["Er is calculated as trivalent, with its 4f electrons held in the core, so their moment and levels are left out.", "Holding 4f in the core can leave false steps in formation energy against La and Lu, which keep it in the valence. We haven't measured them in optB86b-vdW. A frozen 4f shell overstates the lanthanides' contraction. In our r²SCAN tests against measured cells, insulators' volumes were typically 2% too large with Pr or Nd and 1 to 2% too small with Dy to Tm, against 0.5% too large with Y, La or Lu."], "structure": {"cell": {"a": 3.676, "c": 8.939}, "sites": [["Er", "2a", 0, 0, 0], ["Au", "4e", 0, 0, 0.3352]], "relaxed_in": "optB86b-vdW", "starting_structure": "a measured one from the Crystallography Open Database", "before_relaxation": {"space_group": "I4/mmm", "cell": {"a": 3.662, "c": 8.92}, "sites": [["Er", "2a", 0, 0, 0], ["Au", "4e", 0, 0, 0.333]]}}, "values": {"volume_Å3_per_atom": 20.14, "density_g_per_cm3": 15.43, "formation_energy_eV_per_atom": -0.928, "band_gap_eV": 0.0, "magnetic_order_without_4f_moments": "none"}, "measured": ["Measured at an unlisted temperature: a = 3.662 Å and c = 8.920 Å (Atoji, The Journal of Chemical Physics, 1972; COD 1510393). The relaxed volume is 1.0% larger. In the measured cell, the relaxed fractional coordinates put every atom within 0.02 Å of its measured place."], "notes_on_the_results": {"notes": ["Relaxed ErAu₂: space group I4/mmm, 3 atoms in the primitive cell, 20.14 Å³ per atom, 15.43 g/cm³", "Neighbours: Er has 10 Au (8 at 2.99 and 2 at 3.00 Å) and 4 Er at 3.68 Å. Au has 5 Au (1 at 2.95 and 4 at 3.01 Å) and 5 Er (4 at 2.99 and 1 at 3.00 Å).", "Formation energy: −0.928 eV per atom, from hcp Er (space group P6_3/mmc) and fcc Au (space group Fm-3m).", "Magnetism: no moments. No lower state came from starting with parallel spins. Er's 4f moment is left out, since its 4f electrons are held in the core.", "Band gap (optB86b-vdW): none, so it is a metal. The density of states at the Fermi level, averaged over about 0.1 eV, is 0.35 per eV per atom."]}, "run_times": {"this_calculation": ["VASP, optB86b-vdW single point, 3 runs (3 atoms, light settings): from 21 s (75 k-points, spin-polarised) to 39 s (400 k-points, spin-polarised) on 16 vCPUs, summing to 81 s.", "The learned potential PET-OMat, finite-difference Hessian to precondition DFT's relaxation, 2 runs (3 atoms): 9 to 10 s each on 4 vCPUs (Intel Xeon).", "VASP, optB86b-vdW relaxation, 2 runs (3 atoms, 3 steps): 79 s (400 k-points) and 2.8 min (1,944 k-points) on 16 vCPUs (Intel Xeon).", "VASP, optB86b-vdW single point with band energies (3 atoms, 864 k-points, bands at 153 k-points): 41 s on 16 vCPUs (AMD EPYC).", "Together these used 99 vCPU-minutes."]}}